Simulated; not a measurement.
{"formula": "Pt7In", "space_group": "Fm-3m", "property": "electric field gradients and quadrupole couplings", "method": {"name": "r²SCAN", "program": "dft", "known_error": "These runs use's own PAW data, which differ from the ground state's."}, "notes": ["The gradients are for atoms at rest. Vzz is the tensor's principal value of largest size. A site's number counts its element's sites in the structure's order.", "Spin–orbit coupling is left out, which can move the gradients at and beside Pt and In. In our tests it moved some heavy elements' by next to nothing, and Bi's in Bi₂Se₃ by over half."], "caution": "Some of these results are doubtful; see the notes after them.", "values": {"sites": {"Pt1": {"Vzz_1e21_V_per_m2": 0.0}, "Pt2": {"Vzz_1e21_V_per_m2": 4.65, "asymmetry": 0.82, "Vzz_axis": "along ⟨110⟩ (towards a neighbouring In)"}, "In": {"Vzz_1e21_V_per_m2": 0.0}}}, "structure": {"cell": {"a": 7.953}, "sites": [["Pt", "4a", 0, 0, 0], ["Pt", "24d", 0, 0.25, 0.25], ["In", "4b", 0.5, 0.5, 0.5]], "relaxed_in": "r²SCAN", "starting_structure": "a calculated one from the Alexandria database"}, "ground_state": {"method": "r²SCAN", "program": "dft", "energy_above_hull_meV_per_atom": 1, "magnetic_order": "none"}, "notes_on_the_results": {"notes": ["At Pt2, a coarser mesh of k-points changes the gradient by 7%.", "By Löwdin's projections in the DFT code, Pt2's d orbitals hold 9.00 electrons, and dxy + dx²−y² − (dxz + dyz)/2 − dz² is −0.05, with z along the axis of Vzz. These counts move charge from anions to cations, so they compare only between sites with like neighbours, and to about 0.03 electron. A positive imbalance makes Vzz more positive, but uneven p orbitals, which aren't counted, often outweigh it.", "The gradient at Pt2 is what is left of large parts that cancel.", "We haven't compared a gradient at Pt2 with measurement, so the known error doesn't cover it.", "Where the asymmetry is near 1, Vzz's sign and axis say little."]}, "run_times": {"this_property": ["r²SCAN single point with electric field gradients (8 atoms, 15×15×15 k-mesh): 31 s on 4 vCPUs (Intel Xeon).", "r²SCAN single point with electric field gradients on a coarser k-mesh as a check (8 atoms, 12×12×12 k-mesh): 35 s on 4 vCPUs (Intel Xeon).", "r²SCAN single point (8 atoms, 9×9×9 k-mesh): 9 s on 4 vCPUs (AMD EPYC).", "Together these used 5.0 vCPU-minutes."]}}